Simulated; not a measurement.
{"formula": "Zr2InN", "space_group": "Cmcm", "property": "plasma frequency and Fermi velocity", "method": {"name": "r²SCAN", "program": "The DFT code and BoltzTraP2 26.3.1", "known_error": "In our tests on 28 metals, its plasma frequencies missed the measured ones by 13% in the median and were mostly too high, most of all in the magnets Fe and FeSn, at 1.7 and 2.6 times the measured."}, "notes": ["BoltzTraP2 interpolated the bands from 265 irreducible k-points. The sums over the Fermi surface are at 300 K, without spin–orbit coupling. The plasma frequency is Drude's, unscreened. All electrons are taken to have one mean free path λ, which isn't calculated. Correlations that make electrons heavier are left out."], "caution": "The crystal's structure or ground state is in some doubt; see the notes after the results.", "structure": {"cell": {"a": 3.26, "b": 18.233, "c": 4.639}, "sites": [["Zr", "4c", 0, 0.1165, 0.25], ["Zr", "4c", 0, 0.2877, 0.25], ["In", "4c", 0, 0.4537, 0.25], ["N", "4c", 0, 0.7032, 0.25]], "relaxed_in": "r²SCAN", "starting_structure": "a calculated one from the Alexandria database"}, "values": {"plasma_frequency_eV": 3.58, "rms_fermi_velocity_1e5_m_per_s": 3.92, "resistivity_times_mean_free_path_1e-16_ohm_m2": 16.7, "lowest_plasma_frequency_eV": 3.06, "highest_plasma_frequency_eV": 4.06, "resistivity_times_mean_free_path_along_best_axis_1e-16_ohm_m2": 12.6, "resistivity_times_mean_free_path_along_worst_axis_1e-16_ohm_m2": 26.4}, "ground_state": {"method": "r²SCAN", "program": "dft", "energy_above_hull_meV_per_atom": 79, "magnetic_order": "none"}, "notes_on_the_results": {"notes": ["The plasma frequency is 4.06 eV along a, 3.55 along c and 3.06 along b, with a root mean square of 3.58. On their own k-mesh, these sums have 0.55 states per eV and atom at the Fermi level.", "The resistivity times λ is 12.6 × 10⁻¹⁶ Ω m² along a, 15.9 along c and 26.4 along b, with a harmonic mean of 16.7.", "The remaining notes are on the crystal's structure and ground state.", "The crystal lies 79 meV per atom above another structure of this formula, one from the Materials Project in space group P6_3/mmc."]}, "run_times": {"this_property": ["r²SCAN single point with band energies (8 atoms, 384 k-points, bands at 108 k-points): 20 s on 4 vCPUs (AMD EPYC).", "r²SCAN single point with band energies, 2 runs (8 atoms, 384 k-points): 9 s (bands at 265 k-points) and 10 s (bands at 320 k-points) on 16 vCPUs (AMD EPYC).", "BoltzTraP2, band interpolation and Boltzmann transport, 2 runs (8 atoms, 5 bands): 4 s (108 irreducible k-points) and 5 s (265 irreducible k-points) on 4 vCPUs (AMD EPYC).", "Together these used 7.0 vCPU-minutes."]}}